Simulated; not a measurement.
{"formula": "Ni3PdO6", "space_group": "R3", "property": "band gap and magnetic moments under pressure", "method": {"name": "r²SCAN+U (U = 2.4 eV on Ni), from cells of slightly less and more volume with the shape and atoms relaxed, at 0 K", "program": "dft", "known_error": "In our tests of r²SCAN on nine mostly stiff crystals without moments, the gap's dE/d ln V was on average 1.0 eV from the measured one and its dE/dP 7 meV per GPa, though a soft crystal's error per GPa can be many times that, and those tests say nothing of a magnet's slopes."}, "notes": ["The remaining notes are on the crystal's structure and ground state.", "In our tests on oxides of divalent Mn or Ni, the gap in r²SCAN with a U was mostly too narrow, by up to 1.8 eV.", "r²SCAN+U can choose the wrong magnetic order, or give one to a crystal that really has none."], "structure": {"cell": {"a": 4.979, "c": 13.544}, "sites": [["Ni", "3a", 0, 0, 0], ["Ni", "3a", 0, 0, 0.1977], ["Ni", "3a", 0, 0, 0.4869], ["Pd", "3a", 0, 0, 0.6855], ["O", "9b", 0.0015, 0.2972, 0.0887], ["O", "9b", 0.0224, 0.6983, 0.5941]], "relaxed_in": "r²SCAN+U (U = 2.4 eV on Ni)", "starting_structure": "a calculated one from the Alexandria database"}, "values": {"gap_slope_with_pressure_meV_per_GPa": 6.1, "gap_slope_with_log_volume_eV": -1.24, "least_direct_gap_slope_with_log_volume_eV": -1.27, "log_moment_slope_with_log_volume": 0.7, "hydrostatic_bulk_modulus_GPa": 204}, "ground_state": {"method": "r²SCAN+U", "program": "dft", "energy_above_hull_meV_per_atom": 27, "band_gap_eV": 0.4, "magnetic_order": "ferromagnetic"}, "notes_on_the_results": {"notes": ["With 2% less and more volume (steps of 0.02 in ln V), and the shape and atoms relaxed, in the same magnetic order, the pressure changes by +4.28 and −3.88 GPa, which is a bulk modulus of 204 GPa. Each 1% of volume changes a by 0.30% and c by 0.41%.", "The r²SCAN+U gap changes by +22 meV when squeezed and by −28 meV when stretched, so dE/d ln V is −1.24 eV and dE/dP is 6.1 meV per GPa.", "The least direct gap changes by +22 meV when squeezed and by −29 meV when stretched, so its dE/d ln V is −1.27 eV and its dE/dP is 6.2 meV per GPa.", "The integral of the spin density's size, which is 0.45 μB per atom, changes by −1.26% when squeezed and by +1.53% when stretched, so d ln m/d ln V is 0.70. The net moment doesn't change.", "The remaining notes are on the crystal's structure and ground state.", "The gap depends on the magnetic order: on the k-points of the final runs in r²SCAN+U, an order with opposed spins at +1.2 meV per Ni has a gap about 0.3 eV wider than the given order's."]}, "run_times": {"this_property": ["r²SCAN+U relaxation in a fixed cell, 5 runs (10 atoms, 432 k-points, spin-polarised): from 14 s (1 step) to 36 s (5 steps) on 16 vCPUs (AMD EPYC), summing to 1.9 min.", "r²SCAN+U single point with band energies, 3 runs (10 atoms, 432 k-points, bands at 47 k-points, spin-polarised): 11 to 14 s each on 16 vCPUs (AMD EPYC), summing to 38 s.", "Together these used 41 vCPU-minutes."]}}